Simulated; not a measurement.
{"formula": "CuCoTeO6", "space_group": "Pc", "property": "refractive index and optical absorption", "method": {"name": "r²SCAN+U by independent particles, moved to HSE06's gap, without excitons, local fields, phonons or spin–orbit coupling", "program": "dft"}, "notes": ["The onsets share the error of HSE06's gap. In our tests on nine magnetic oxides of copper, HSE06's gap was always wider than the measured one, by 1.4 eV on average.", "The remaining notes are on the crystal's structure and ground state.", "r²SCAN binds monovalent Cu in oxides too weakly against divalent Cu and the metal, by about 0.1 eV for each Cu atom in our test against measurement. So it makes Cu₂O unstable against CuO and Cu, though the real one is stable.", "r²SCAN+U can choose the wrong magnetic order, or give one to a crystal that really has none."], "caution": "Some of these results are doubtful; see the notes after them.", "structure": {"cell": {"a": 4.482, "b": 4.497, "c": 9.972, "beta": 116.64}, "sites": [["Cu", "2a", 0, 0.2505, 0], ["Co", "2a", 0.3322, 0.2498, 0.3323], ["Te", "2a", 0.6652, 0.2497, 0.6666], ["O", "2a", 0.0248, 0.0517, 0.8301], ["O", "2a", 0.3016, 0.4367, 0.4981], ["O", "2a", 0.3643, 0.0587, 0.1689], ["O", "2a", 0.6264, 0.4419, 0.8304], ["O", "2a", 0.6879, 0.0583, 0.4984], ["O", "2a", 0.97, 0.442, 0.169]], "relaxed_in": "r²SCAN+U (U = 2.3 eV on Co)", "starting_structure": "a calculated one from the Alexandria database"}, "values": {"refractive_index_at_long_wavelengths": 2.62, "electronic_permittivity": 6.84, "refractive_index_at_589_nm": 3.11, "refractive_index_at_589_nm_by_polarisation": {"at 47° from c": 3.07, "along b": 3.12, "at 21° from a": 3.14}, "birefringence_at_long_wavelengths": 0.096, "birefringence_at_589_nm": 0.073, "abbe_number": null, "onset_of_direct_absorption_at_1_per_μm_eV": 2.26, "onset_above_band_gap_eV": 0.26, "onset_of_direct_absorption_at_10_per_μm_eV": 2.44, "direct_absorption_at_589_nm_per_μm": 0, "efficiency_of_an_ideal_solar_cell_0.5_μm_thick_by_direct_absorption_percent": 15.3}, "ground_state": {"method": "r²SCAN+U", "program": "dft", "energy_above_hull_meV_per_atom": 11, "magnetic_order": "antiferromagnetic"}, "notes_on_the_results": {"notes": ["The shift to HSE06's gap, of 1.28 eV, is probably set by d or f levels. It would then be false for the other transitions, and this spectrum far from the real one.", "Every transition is moved up by 1.28 eV, which makes the least direct gap 2.17 eV, as in HSE06. The band gap in HSE06 is 2.01 eV, and without phonons nothing is absorbed between the two.", "The transition across r²SCAN+U's least direct gap is forbidden or nearly so: its Kane energy 2|p|²/m is under 0.01 eV. The first transition at that point whose mean Kane energy is 1 eV or more lies 2.77 eV higher.", "The polarisations' onsets lie close together: their spread, from where one reaches 1 per μm to where all do, is 0.05 eV.", "Up to 9 eV, the mean ε₂, smoothed, has peaks of 9.1 at 2.9 eV and 6.5 at 4.7 eV.", "The mean index rises by 0.7348 from 656 to 486 nm, for an Abbe number of 2.9, which doesn't count, since the crystal absorbs at or near those wavelengths.", "Sunlight (AM1.5G) offers 14.5 mA/cm² above the band gap of 2.01 eV, of which a film 500 nm thick on a mirror, with no reflection at its front, absorbs 9.8 by direct transitions. With only the radiative loss of a perfect absorber with that gap, a film's efficiency would be 15.3%. That is as uncertain as the absorption near the edge.", "The shift exceeds the gap that it corrects, so the strength of the absorption near the edge is uncertain. Where that absorption is strong, the index is uncertain too, even at long wavelengths. In a magnet one shift for all transitions is crude, and those within an ion's own shell, which colour many such crystals, are missing. If p, d or f levels of Te form a band edge, spin–orbit coupling mixes them, which can brighten a weak or forbidden transition, though not one that parity forbids.", "If this gap lies between the filled and the empty d levels of Co, HSE06 may overstate it, since in pyrite it sets such levels over 1 eV farther apart than GW does (Zhang and Jiang, 2021, Front. Chem. 9, 747972). The onsets would then be too high, and the index too low.", "The remaining notes are on the crystal's structure and ground state.", "The crystal's structure is within 0.1 Å of space group P4_2nm.", "The crystal's relaxation began in space group P4_2nm with 18 atoms in the primitive cell, and didn't keep that symmetry.", "A non-collinear magnetic order, of which none was calculated, is likely to be lower.", "Against the structure on which the magnetic orders were first compared, the lowest one's relaxation strains the crystal by up to 1.1% and shifts atoms by up to 0.11 Å.", "The crystal has moments on Cu, which has no U, and in our tests on such compounds the gap in r²SCAN+U was typically a third of HSE06's."], "on_the_method": {"known_error": "In our test on pyrite, in which so large a shift was set by d levels, this method put the edge of absorption over 1 eV too high."}}, "run_times": {"this_property": ["HSE06 single point with band energies (36 atoms, 24 k-points, bands at 6 k-points, spin-polarised): 5.6 min on 16 vCPUs (AMD EPYC).", "r²SCAN+U single point with independent-particle optics, 2 runs (36 atoms, 108 k-points, spin-polarised): 3.9 min (1 k-point for the optics, 64 empty bands) and 90 min (108 empty bands) on 16 vCPUs (AMD EPYC).", "Together these used 27 vCPU-hours."]}}